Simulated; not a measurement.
{"material": "ZrGa on ZnTe(001)", "family": "metallic compounds on III–V and II–VI semiconductors", "design": {"semiconductor": "ZnTe", "face": "(001)", "contact": "ZrGa"}, "name": "ZrGa on ZnTe(001)", "semiconductor": "ZnTe", "semiconductor_face": "(001)", "contact": "ZrGa", "contact_structure": "relaxed from COD 1522708", "contact_space_group": "I4_1/amd", "spin": "none, so any magnetic order is left out", "terminating_element": null, "segregated_element": null, "method": "Periodic cells of alternating semiconductor and contact, each with two interfaces and its own orientation of the contact, which takes the strain. The learned potential PET-MAD chose each cell's endings and arrangement. Our DFT code then relaxed all but the semiconductor's middle in r²SCAN (PAW, 480 eV). A barrier joins r²SCAN's Fermi level to the bulk's HSE06 band edges through the electrostatic potential in that middle, with spin–orbit coupling in the valence edge. It and the interface energy are means of the cell's two interfaces. The interface energy is against the bulk semiconductor and the strained contact, whose strain energy is the learned potential's, at the chemical potentials given, which are in the middle of any range that is left free, and against the pure element for any added atoms. That with no reservoir has each cell at the potentials that favour it least, of those that the two crystals allow. A relaxation has settled once its forces are under 0.12 eV/Å and the next step promises under 0.03 eV, or once they are under 0.35 eV/Å and two steps have gained under 0.03 eV.", "check_against_measurements": {"summary": "This method failed its comparison with measurements on such contacts. Against 47 published barriers of cleanly laid contacts on III–V crystals, nearly all pure metals and two on an antimony-covered face, it was 0.30 eV off (root mean square), and 0.19 eV too low on average. The difference between two contacts on one crystal was 0.22 eV off, which is worse than the 0.17 eV of predicting none, though the difference between two semiconductors under one metal did beat that. These compounds, the ordered alloys and interface energies are unchecked. So these values are this method's, and aren't known to be a real contact's.", "properties": {}}, "notes": ["with one cell, the barrier is that of the arrangement found, and another search could give a different one", "every interface is clean and at 0 K; the search lets the outer 3 to 4 Å of each crystal mix, which for a reactive metal can take up most or all of the contact, as that may be only 11 Å thick", "the search is short and can miss the lowest arrangement, and the barriers have no image lowering or band bending", "the k-mesh is shifted to leave out the zone's centre, so states at a band's very edge aren't sampled; a negative barrier means that the Fermi level lies in the band, and its size is rough", "VASP supplied the band edges' small steps from the k-mesh to the true extrema, and the spin–orbit shift", "the comparison with measurements above has no II–VI crystal; in a separate one, electron barriers on ZnS, ZnTe and CdTe were nearly 0.4 eV too low"], "caution": "Some of these results are doubtful; see the notes after them.", "electron_barrier_eV": 1.45, "hole_barrier_eV": 0.51, "hse06_band_gap_eV": 1.96, "interface_energy_J_per_m2": 0.08, "interface_energy_with_no_reservoir_J_per_m2": 1.23, "values_are": "means over the cells", "cells_without_a_result": 0, "barrier_standard_error_eV": 0.71, "barrier_standard_error_is": "from the difference between a cell's two interfaces", "chemical_potentials_against_the_elements_eV": {"Zn": -0.57, "Te": -0.57, "Zr": -0.73, "Ga": -0.73}, "cells": [{"contact_face": "(001)", "contact_strains_percent": [-0.2, -0.2], "area_angstrom2": 74.8, "formula": "Ga20Te34Zn28Zr30", "electron_barrier_eV": 1.45, "hole_barrier_eV": 0.51, "interface_energy_J_per_m2": 0.08, "rough_electron_barriers_at_the_semiconductors_upper_and_lower_faces_from_the_field_in_its_middle_eV": [2.16, 0.74], "k_mesh": [4, 4, 1], "largest_force_eV_per_angstrom": 0.038, "relaxation_settled": true, "thickest_mixed_layer_angstrom": 0.0, "contact_atoms": 50, "contact_atoms_over_3.6_angstrom_from_the_semiconductors": 30, "structure_from_the_learned_potential": {"lattice_angstrom": [[8.647, 0.0, 0.0], [0.0, 8.647, 0.0], [-2.584, -2.121, 37.591]], "species": ["Ga", "Ga", "Ga", "Ga", "Ga", "Zr", "Zr", "Zr", "Zr", "Zr", "Zr", "Zr", "Zr", "Zr", "Zr", "Te", "Te", "Te", "Te", "Te", "Zn", "Zn", "Zn", "Zn", "Te", "Te", "Te", "Te", "Zn", "Zn", "Zn", "Zn", "Te", "Te", "Te", "Te", "Zn", "Zn", "Zn", "Zn", "Te", "Te", "Te", "Te", "Zn", "Zn", "Zn", "Zn", "Te", "Te", "Te", "Te", "Zn", "Zn", "Zn", "Zn", "Te", "Te", "Te", "Te", "Zn", "Zn", "Zn", "Zn", "Te", "Te", "Te", "Te", "Zn", "Zn", "Zn", "Te", "Te", "Te", "Te", "Te", "Zn", "Zr", "Zr", "Zr", "Zr", "Zr", "Zr", "Zr", "Zr", "Zr", "Zr", "Ga", "Ga", "Ga", "Ga", "Ga", "Ga", "Ga", "Ga", "Ga", "Ga", "Zr", "Zr", "Zr", "Zr", "Zr", "Zr", "Zr", "Zr", "Zr", "Zr", "Ga", "Ga", "Ga", "Ga", "Ga"], "cartesian_positions_angstrom": [[7.424, 2.237, -14.332], [5.693, 5.707, -14.332], [0.504, 7.427, -14.341], [3.967, 0.514, -14.3], [2.237, 3.963, -14.276], [8.288, 4.829, -13.598], [3.094, 6.564, -13.605], [4.835, 3.116, -13.578], [1.364, 1.37, -13.56], [6.569, 8.294, -13.54], [5.676, 5.752, -11.617], [7.424, 2.209, -11.619], [0.49, 7.415, -11.63], [4.006, 0.53, -11.53], [2.227, 3.958, -11.491], [3.071, 6.596, -10.594], [8.218, 4.83, -10.564], [4.877, 3.143, -10.522], [1.386, 1.318, -10.488], [6.588, 8.29, -10.387], [4.126, 0.098, -8.63], [0.008, 8.65, -8.303], [1.082, 4.256, -8.323], [3.498, 4.284, -8.172], [4.33, 6.53, -6.948], [4.313, 2.128, -6.836], [0.043, 6.427, -6.947], [-0.023, 2.204, -6.914], [6.486, 2.162, -5.35], [6.486, 6.486, -5.35], [2.162, 2.162, -5.35], [2.162, 6.486, -5.35], [6.486, 4.324, -3.822], [6.486, 8.647, -3.822], [2.162, 4.324, -3.822], [2.162, 8.647, -3.822], [0.0, 0.0, -2.293], [0.0, 4.324, -2.293], [4.324, 0.0, -2.293], [4.324, 4.324, -2.293], [0.0, 2.162, -0.764], [0.0, 6.486, -0.764], [4.324, 2.162, -0.764], [4.324, 6.486, -0.764], [2.162, 6.486, 0.764], [2.162, 2.162, 0.764], [6.486, 6.486, 0.764], [6.486, 2.162, 0.764], [2.162, 8.647, 2.293], [2.162, 4.324, 2.293], [6.486, 8.647, 2.293], [6.486, 4.324, 2.293], [4.324, 4.324, 3.822], [4.324, 0.0, 3.822], [8.647, 4.324, 3.822], [8.647, 0.0, 3.822], [4.324, 6.486, 5.35], [4.324, 2.162, 5.35], [8.647, 6.486, 5.35], [8.647, 2.162, 5.35], [6.459, 2.075, 6.898], [6.492, 6.546, 6.934], [2.19, 2.094, 6.907], [2.152, 6.578, 6.942], [6.223, 4.278, 8.373], [2.492, 4.312, 8.365], [6.289, 0.011, 8.541], [2.287, 0.044, 8.571], [0.039, 4.212, 8.681], [8.593, 0.78, 9.35], [8.632, 2.781, 10.951], [8.584, 5.679, 11.122], [5.736, 2.71, 12.712], [2.221, 0.978, 12.742], [3.953, 6.149, 12.734], [7.311, 8.038, 12.838], [0.594, 4.279, 13.101], [6.633, 5.328, 13.682], [1.315, 6.982, 13.69], [3.176, 3.534, 13.827], [4.76, 8.795, 13.826], [8.308, 1.834, 13.822], [5.7, 2.714, 15.792], [0.527, 4.433, 15.793], [3.972, 6.167, 15.79], [2.244, 0.985, 15.807], [7.427, 7.898, 15.818], [6.57, 5.303, 16.483], [1.38, 7.035, 16.49], [4.835, 8.765, 16.543], [3.121, 3.577, 16.552], [8.294, 1.843, 16.551], [2.245, 5.313, 18.145], [7.427, 3.58, 18.148], [3.977, 1.845, 18.158], [0.52, 8.756, 18.149], [5.704, 7.024, 18.139], [3.11, 7.897, 18.837], [8.299, 6.166, 18.828], [4.842, 4.441, 18.833], [1.381, 2.71, 18.844], [6.571, 0.976, 18.844], [2.243, 5.306, 20.971], [7.434, 3.571, 20.975], [3.977, 1.842, 20.977], [0.52, 8.761, 20.978], [5.706, 7.035, 20.968], [3.11, 7.894, 21.664], [8.303, 6.174, 21.656], [4.837, 4.443, 21.651], [1.376, 2.706, 21.667], [6.58, 0.979, 21.669]]}, "structure_relaxed_in_r2scan": {"lattice_angstrom": [[8.647, 0.0, 0.0], [0.0, 8.647, 0.0], [-2.588, -2.12, 37.577]], "species": ["Ga", "Ga", "Ga", "Ga", "Ga", "Zr", "Zr", "Zr", "Zr", "Zr", "Zr", "Zr", "Zr", "Zr", "Zr", "Te", "Te", "Te", "Te", "Te", "Zn", "Zn", "Zn", "Zn", "Te", "Te", "Te", "Te", "Zn", "Zn", "Zn", "Zn", "Te", "Te", "Te", "Te", "Zn", "Zn", "Zn", "Zn", "Te", "Te", "Te", "Te", "Zn", "Zn", "Zn", "Zn", "Te", "Te", "Te", "Te", "Zn", "Zn", "Zn", "Zn", "Te", "Te", "Te", "Te", "Zn", "Zn", "Zn", "Zn", "Te", "Te", "Te", "Te", "Zn", "Zn", "Zn", "Te", "Te", "Te", "Te", "Te", "Zn", "Zr", "Zr", "Zr", "Zr", "Zr", "Zr", "Zr", "Zr", "Zr", "Zr", "Ga", "Ga", "Ga", "Ga", "Ga", "Ga", "Ga", "Ga", "Ga", "Ga", "Zr", "Zr", "Zr", "Zr", "Zr", "Zr", "Zr", "Zr", "Zr", "Zr", "Ga", "Ga", "Ga", "Ga", "Ga"], "cartesian_positions_angstrom": [[7.427, 2.232, -14.358], [5.699, 5.704, -14.356], [0.502, 7.432, -14.362], [3.969, 0.514, -14.312], [2.24, 3.958, -14.305], [8.294, 4.826, -13.597], [3.095, 6.556, -13.594], [4.838, 3.119, -13.572], [1.365, 1.374, -13.55], [6.571, 8.288, -13.536], [5.66, 5.742, -11.623], [7.436, 2.214, -11.626], [0.516, 7.408, -11.64], [4.0, 0.526, -11.526], [2.228, 3.948, -11.498], [3.071, 6.588, -10.559], [8.223, 4.831, -10.548], [4.876, 3.132, -10.498], [1.393, 1.315, -10.461], [6.592, 8.283, -10.381], [4.112, 0.173, -8.651], [0.027, 8.614, -8.313], [1.09, 4.243, -8.316], [3.507, 4.293, -8.159], [4.332, 6.553, -6.974], [4.313, 2.137, -6.83], [0.043, 6.404, -6.942], [-0.028, 2.187, -6.935], [6.486, 2.162, -5.35], [6.486, 6.486, -5.35], [2.162, 2.162, -5.35], [2.162, 6.486, -5.35], [6.486, 4.324, -3.822], [6.486, 8.647, -3.822], [2.162, 4.324, -3.822], [2.162, 8.647, -3.822], [0.0, 0.0, -2.293], [0.0, 4.324, -2.293], [4.324, 0.0, -2.293], [4.324, 4.324, -2.293], [0.0, 2.162, -0.764], [0.0, 6.486, -0.764], [4.324, 2.162, -0.764], [4.324, 6.486, -0.764], [2.162, 6.486, 0.764], [2.162, 2.162, 0.764], [6.486, 6.486, 0.764], [6.486, 2.162, 0.764], [2.162, 8.647, 2.293], [2.162, 4.324, 2.293], [6.486, 8.647, 2.293], [6.486, 4.324, 2.293], [4.324, 4.324, 3.822], [4.324, 0.0, 3.822], [8.647, 4.324, 3.822], [8.647, 0.0, 3.822], [4.324, 6.486, 5.35], [4.324, 2.162, 5.35], [8.647, 6.486, 5.35], [8.647, 2.162, 5.35], [6.454, 2.084, 6.897], [6.502, 6.547, 6.942], [2.194, 2.094, 6.894], [2.146, 6.56, 6.941], [6.206, 4.279, 8.386], [2.479, 4.291, 8.386], [6.284, 0.017, 8.544], [2.313, 0.035, 8.543], [0.021, 4.172, 8.716], [8.614, 0.748, 9.286], [8.709, 2.739, 10.954], [8.6, 5.739, 11.133], [5.728, 2.715, 12.703], [2.227, 0.989, 12.75], [3.966, 6.154, 12.717], [7.329, 8.03, 12.852], [0.59, 4.305, 13.081], [6.64, 5.323, 13.691], [1.341, 6.96, 13.695], [3.14, 3.562, 13.823], [4.78, 8.783, 13.832], [8.304, 1.867, 13.812], [5.684, 2.724, 15.797], [0.528, 4.438, 15.778], [3.97, 6.175, 15.812], [2.239, 1.003, 15.821], [7.43, 7.909, 15.818], [6.567, 5.306, 16.5], [1.383, 7.045, 16.503], [4.836, 8.772, 16.553], [3.107, 3.585, 16.563], [8.289, 1.854, 16.556], [2.241, 5.318, 18.157], [7.422, 3.589, 18.157], [3.976, 1.849, 18.171], [0.512, 8.76, 18.152], [5.71, 7.04, 18.149], [3.101, 7.902, 18.815], [8.295, 6.173, 18.825], [4.838, 4.447, 18.802], [1.379, 2.712, 18.83], [6.571, 0.995, 18.829], [2.232, 5.303, 20.964], [7.431, 3.579, 20.967], [3.974, 1.844, 20.975], [0.523, 8.767, 20.965], [5.709, 7.037, 20.954], [3.109, 7.891, 21.63], [8.3, 6.18, 21.631], [4.832, 4.447, 21.616], [1.375, 2.707, 21.637], [6.578, 0.983, 21.636]]}}], "notes_on_the_results": {"notes": ["in cell 1 the two interfaces together are rich in the semiconductor's anions, as the search could choose among a face's endings and add atoms; a real contact with fewer to draw on could have another barrier", "at hole barriers under −0.01 eV the Fermi level is inside r²SCAN's own valence band, whose holes may hold the barrier up", "the search could add or remove atoms at the chemical potentials given, as if from a reservoir, and the interface energy includes what that gained; had the two crystals been their only source, with pure elements left over, the same cells would give 1.23 J/m², or less if those elements reacted in turn", "the calculated gap is 0.2 to 0.4 eV narrower than the measured one"]}, "run_times": ["structure search with the learned potential PET-MAD (112 atoms): 934 s on 16 vCPUs (AMD EPYC).", "r²SCAN relaxation in our DFT code (112 atoms): 145 s on 16 vCPUs (AMD EPYC).", "r²SCAN single point in our DFT code (112 atoms): 987 s on 16 vCPUs (AMD EPYC)."]}